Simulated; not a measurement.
{"material": "amorphous SiO₂/largely crystalline HfO₂ with an oxide layer of 75% Mg and 25% Sr", "family": "dipole layers between amorphous silica and largely crystalline hafnia", "design": {"dopant": "Sr", "codopant": "Mg", "share": 75}, "added_cations_1e14_per_cm2": {"Mg": 5.44, "Sr": 1.81}, "method": "Learned potentials made this structure. NEP89 quenched the two films, and PET-MAD relaxed them, and then, with every mass set to 25 u, melted the middle of the stack at 5000 K, held it at 3200 K for 4.5 ps, cooled it to 1400 K in 9 ps and then to 100 K, and relaxed it. r²SCAN at 500 eV (PAW, Γ point, dipole correction) then relaxed it for up to 12 steps, towards 0.12 eV/Å. Atoms tagged 0 stayed where the potentials put them, and those tagged 2 moved as one body. The undoped stacks' and crystalline oxides' values were calculated beforehand in the DFT code, with the same PAW files. A threshold shift is the vacuum step of a blank, which is the same stack with a layer of HfO₂, less this stack's.", "check_against_measurements": "This method missed its check: for six elements, differences between mean shifts were 0.32 V off, where 0.25 was allowed and predicting no change gives 0.44. That supports a large change's direction, and not its size. The other quantities are unchecked. Measured with Sr alone, in other stacks: the most negative of five caps of unknown dose (Kirsch et al., Applied Physics Letters, 2008), whose shifts were 0.25 to 0.6 V in size (Sivasubramani et al., VLSI Symposium 2007).", "limits": "There is no silicon channel, gate metal or fixed charge, and the layer was put at the interface by hand. The potentials have no explicit long-range electrostatics. PET-MAD's energies favour large dipoles more than r²SCAN's do, so it probably exaggerates differences between layers. The slab's free faces can set its gap. The melt's height is fixed by an assumed volume for each oxide, which the added thickness mostly repeats.", "note": "This is one small glass. Its step scatters from glass to glass by 0.6 to 1.2 V, depending on the layer, so only the mean of many is a prediction. A state's shares are as the DFT code divides it among the atoms, and another division would give other shares.", "zero_of_the_shifts": "The blank only adds HfO₂ to HfO₂, which should shift nothing, yet its vacuum step lies 0.26 ± 0.05 V from that of the stack with no layer, for an unknown cause. So the zero of these shifts is unsure by about that much, and those from the blank were mostly more negative than the measured ones.", "threshold_shift_of_all_cells_V": {"mean": -0.595, "standard_error": 0.08, "cells": 128, "mean_from_the_stack_with_no_layer": -0.33}, "r2SCAN": {"vacuum_step_hafnia_less_silica_eV": -2.244, "slab_gap_eV": 3.961, "highest_filled_state_shares": {"O": 0.96, "Si": 0.02, "Hf": 0.01, "Mg": 0.01, "Sr": 0.0}, "lowest_empty_state_shares": {"O": 0.42, "Si": 0.0, "Hf": 0.57, "Mg": 0.01, "Sr": 0.0}, "threshold_shift_V": 1.153, "largest_force_left_eV_per_angstrom": 0.098, "dopants": {"Mg": {"effective_coordination_number": 4.21, "oxygen_bond_angstrom": 2.01, "share_of_its_oxygens_on_Si": 0.33, "share_of_its_oxygens_on_Hf": 0.89}, "Sr": {"effective_coordination_number": 6.52, "oxygen_bond_angstrom": 2.609, "share_of_its_oxygens_on_Si": 0.8, "share_of_its_oxygens_on_Hf": 0.6}}, "Si_O_Si_bridges": 39, "oxygens_on_one_Si": 18, "O_O_bonds": 0}, "structure_from_the_learned_potentials": {"cell_angstrom": [10.5, 10.5, 29.0], "elements": "O O O Si O O Si Si O O O O O O Si O O Si Si O O O Si O O Si Si Si Si O O O Si Si O O O O O O O O O Si O Si O O O O O O Si Si Si O Si O Si O Si O O Si O Si Si O O O O O O O Hf Hf O O O Hf O O O Hf O Hf Hf O O O O Hf O Hf O O Hf O Hf O Hf O O Hf O Hf O O O O O O Hf O O O O Hf Hf Hf O O O O O Hf O Hf O O O Hf Hf Hf O O Hf O Hf O O O O O Mg Sr Mg O Mg Mg O O Mg O O O O O Sr Mg", "tags": "0101010001001100011110011111000000101000011100110011001110000000111100112121111221111222211111112111122221221222211122112221111212112112212211211111111111111111", "positions_angstrom": [[1.491, 1.993, 9.1], [2.198, 4.208, 10.602], [9.067, 2.102, 5.594], [2.944, 8.094, 15.878], [9.126, 8.83, 7.752], [0.289, 4.738, 16.127], [10.117, 4.784, 8.476], [3.852, 3.66, 6.763], [1.049, 8.034, 7.819], [5.338, 8.181, 10.341], [8.272, 7.332, 5.752], [5.706, 0.946, 8.321], [7.503, 2.071, 10.083], [0.246, 10.205, 9.177], [5.2, 6.271, 7.378], [8.322, 10.027, 5.557], [3.523, 3.583, 8.324], [0.683, 0.946, 10.069], [2.33, 4.539, 12.187], [8.445, 3.635, 11.942], [4.251, 10.485, 18.188], [2.605, 4.09, 5.851], [10.39, 8.672, 8.755], [1.795, 0.409, 11.175], [1.631, 7.618, 15.09], [8.467, 2.112, 11.396], [5.888, 9.502, 11.064], [9.914, 8.02, 11.665], [1.323, 4.971, 6.226], [8.034, 4.657, 5.948], [4.728, 7.453, 6.372], [4.507, 6.543, 8.825], [7.152, 0.854, 9.072], [3.943, 8.838, 6.668], [2.696, 7.725, 10.39], [4.949, 4.838, 6.674], [10.065, 4.863, 10.067], [9.481, 3.463, 7.772], [6.614, 1.457, 5.876], [8.233, 0.871, 7.854], [0.058, 4.29, 5.486], [7.083, 10.076, 10.094], [3.423, 0.853, 13.066], [4.006, 7.907, 9.474], [1.112, 4.947, 7.854], [1.286, 8.006, 6.206], [9.651, 9.296, 12.546], [3.649, 2.194, 10.591], [4.82, 10.1, 6.241], [6.773, 6.34, 7.639], [8.698, 6.949, 11.842], [10.131, 7.898, 10.083], [9.26, 3.594, 6.155], [5.319, 1.043, 6.731], [2.691, 3.035, 9.585], [0.853, 4.712, 12.867], [3.356, 0.857, 11.437], [9.29, 6.03, 7.837], [9.034, 8.709, 6.128], [0.013, 8.662, 5.478], [8.076, 6.075, 6.755], [2.578, 8.879, 5.818], [1.52, 6.485, 5.729], [8.101, 0.973, 6.231], [6.184, 9.257, 12.62], [2.501, 7.456, 11.974], [9.584, 9.987, 16.54], [3.131, 8.617, 12.836], [3.565, 8.89, 8.247], [4.25, 2.17, 6.335], [4.562, 10.439, 10.954], [7.931, 1.28, 12.677], [7.062, 5.204, 22.816], [8.276, 3.292, 14.813], [4.35, 5.441, 22.915], [1.357, 3.863, 17.649], [2.608, 8.457, 17.45], [10.264, 7.297, 19.141], [3.48, 1.618, 16.179], [4.467, 1.538, 22.955], [8.374, 0.089, 22.957], [3.435, 9.647, 15.46], [2.995, 5.147, 17.269], [9.083, 5.455, 19.164], [9.423, 6.047, 14.092], [7.132, 7.131, 22.129], [1.568, 3.397, 21.346], [5.429, 7.154, 23.348], [0.148, 3.321, 22.935], [0.679, 10.075, 16.228], [8.286, 4.687, 17.488], [9.589, 5.166, 11.976], [6.773, 9.711, 19.17], [8.73, 8.709, 18.974], [8.505, 1.124, 20.604], [8.896, 8.514, 16.758], [9.725, 8.911, 22.75], [7.53, 3.861, 19.742], [2.272, 0.179, 17.377], [6.788, 1.715, 16.761], [3.897, 5.413, 19.085], [8.191, 7.889, 23.522], [8.477, 6.014, 20.984], [9.34, 4.94, 22.509], [5.858, 1.787, 21.522], [4.933, 8.902, 19.266], [2.881, 1.947, 21.873], [5.061, 5.228, 21.1], [1.23, 1.898, 17.677], [2.496, 4.853, 22.352], [3.145, 10.33, 23.114], [8.65, 8.844, 21.04], [6.552, 3.709, 21.367], [6.239, 9.23, 16.032], [3.617, 9.389, 20.775], [2.504, 3.933, 19.56], [10.424, 6.6, 22.995], [4.34, 8.767, 22.585], [4.012, 2.354, 14.418], [5.359, 0.367, 16.526], [4.798, 3.488, 23.43], [5.658, 10.348, 23.075], [8.185, 3.128, 22.414], [4.988, 7.141, 18.392], [5.587, 1.011, 14.491], [8.715, 4.97, 15.6], [10.287, 3.77, 18.824], [9.552, 1.632, 22.292], [3.025, 3.456, 13.118], [0.373, 0.183, 22.902], [2.584, 6.782, 19.908], [7.595, 1.518, 14.615], [6.994, 10.448, 21.449], [5.003, 5.391, 16.198], [9.968, 1.629, 10.906], [3.044, 7.181, 22.811], [1.854, 0.051, 21.382], [5.36, 4.453, 17.984], [1.46, 6.658, 21.603], [5.965, 8.602, 21.182], [0.56, 1.669, 20.795], [0.229, 5.024, 20.961], [1.002, 8.627, 21.718], [6.887, 6.135, 15.726], [4.542, 9.671, 13.68], [7.871, 8.208, 13.975], [6.88, 7.649, 16.984], [1.558, 10.149, 19.286], [0.848, 5.955, 14.561], [10.073, 1.626, 19.056], [8.898, 0.161, 15.229], [9.35, 0.077, 18.05], [6.949, 3.319, 17.936], [0.854, 7.371, 12.238], [7.73, 7.066, 18.662], [4.167, 7.076, 15.583], [5.062, 3.914, 14.964], [3.055, 5.982, 12.376], [1.192, 9.836, 13.749], [1.512, 8.136, 18.956]]}, "structure_after_r2SCAN": {"cell_angstrom": [10.5, 10.5, 29.0], "elements": "O O O Si O O Si Si O O O O O O Si O O Si Si O O O Si O O Si Si Si Si O O O Si Si O O O O O O O O O Si O Si O O O O O O Si Si Si O Si O Si O Si O O Si O Si Si O O O O O O O Hf Hf O O O Hf O O O Hf O Hf Hf O O O O Hf O Hf O O Hf O Hf O Hf O O Hf O Hf O O O O O O Hf O O O O Hf Hf Hf O O O O O Hf O Hf O O O Hf Hf Hf O O Hf O Hf O O O O O Mg Sr Mg O Mg Mg O O Mg O O O O O Sr Mg", "tags": "0101010001001100011110011111000000101000011100110011001110000000111100112121111221111222211111112111122221221222211122112221111212112112212211211111111111111111", "positions_angstrom": [[1.491, 1.993, 9.1], [2.266, 4.149, 10.637], [9.067, 2.102, 5.594], [3.111, 7.912, 15.781], [9.126, 8.83, 7.752], [0.52, 4.535, 16.12], [10.117, 4.784, 8.476], [3.852, 3.66, 6.763], [1.049, 8.034, 7.819], [5.331, 8.186, 10.313], [8.272, 7.332, 5.752], [5.706, 0.946, 8.321], [7.51, 2.053, 10.108], [0.268, 10.196, 9.166], [5.2, 6.271, 7.378], [8.322, 10.027, 5.557], [3.523, 3.583, 8.324], [0.707, 0.928, 10.062], [2.444, 4.472, 12.218], [8.53, 3.582, 11.983], [4.449, 10.239, 18.168], [2.605, 4.09, 5.851], [10.39, 8.672, 8.755], [1.835, 0.369, 11.144], [1.799, 7.486, 14.961], [8.495, 2.07, 11.409], [5.964, 9.452, 11.056], [9.919, 7.943, 11.664], [1.323, 4.971, 6.226], [8.034, 4.657, 5.948], [4.728, 7.453, 6.372], [4.507, 6.543, 8.825], [7.152, 0.854, 9.072], [3.943, 8.838, 6.668], [2.682, 7.685, 10.354], [4.949, 4.838, 6.674], [10.108, 4.84, 10.07], [9.481, 3.463, 7.772], [6.614, 1.457, 5.876], [8.233, 0.871, 7.854], [0.058, 4.29, 5.486], [7.12, 10.05, 10.066], [3.411, 0.817, 13.066], [3.998, 7.9, 9.461], [1.112, 4.947, 7.854], [1.286, 8.006, 6.206], [9.69, 9.194, 12.59], [3.688, 2.13, 10.547], [4.82, 10.1, 6.241], [6.773, 6.34, 7.639], [8.733, 6.848, 11.882], [10.067, 7.904, 10.076], [9.26, 3.594, 6.155], [5.319, 1.043, 6.731], [2.715, 3.002, 9.579], [0.959, 4.592, 12.881], [3.389, 0.822, 11.429], [9.29, 6.03, 7.837], [9.034, 8.709, 6.128], [0.013, 8.662, 5.478], [8.076, 6.075, 6.755], [2.578, 8.879, 5.818], [1.52, 6.485, 5.729], [8.101, 0.973, 6.231], [6.275, 9.128, 12.598], [2.509, 7.388, 11.932], [9.744, 9.804, 16.52], [3.129, 8.584, 12.758], [3.565, 8.89, 8.247], [4.25, 2.17, 6.335], [4.657, 10.431, 11.063], [7.974, 1.212, 12.676], [7.397, 4.933, 22.83], [8.54, 3.057, 14.877], [4.685, 5.17, 22.93], [1.605, 3.617, 17.643], [2.704, 8.249, 17.333], [10.517, 7.064, 19.096], [3.565, 1.455, 16.177], [4.802, 1.268, 22.969], [8.709, -0.181, 22.972], [3.668, 9.459, 15.41], [3.24, 4.922, 17.267], [9.35, 5.278, 19.152], [9.569, 5.916, 14.12], [7.467, 6.861, 22.143], [1.903, 3.126, 21.36], [5.764, 6.883, 23.362], [0.483, 3.051, 22.949], [0.829, 9.957, 16.174], [8.496, 4.554, 17.49], [9.696, 5.098, 11.995], [7.089, 9.586, 19.283], [9.012, 8.528, 18.985], [8.861, 0.859, 20.621], [9.119, 8.306, 16.77], [10.06, 8.641, 22.765], [7.795, 3.588, 19.722], [2.436, -0.056, 17.379], [6.9, 1.525, 16.71], [4.166, 5.174, 19.064], [8.526, 7.619, 23.536], [8.812, 5.743, 20.998], [9.676, 4.67, 22.523], [6.192, 1.517, 21.536], [5.271, 8.736, 19.274], [3.216, 1.677, 21.887], [5.396, 4.957, 21.115], [1.418, 1.657, 17.766], [2.831, 4.583, 22.366], [3.48, 10.06, 23.129], [8.984, 8.574, 21.054], [6.887, 3.439, 21.381], [6.439, 8.999, 16.207], [3.949, 9.14, 20.782], [2.8, 3.681, 19.549], [10.759, 6.33, 23.009], [4.675, 8.497, 22.599], [4.127, 2.211, 14.438], [5.487, 0.132, 16.472], [5.133, 3.218, 23.444], [5.993, 10.078, 23.089], [8.52, 2.857, 22.428], [5.225, 6.985, 18.398], [5.672, 0.81, 14.459], [8.947, 4.769, 15.604], [10.54, 3.607, 18.798], [9.887, 1.362, 22.306], [3.199, 3.456, 13.188], [0.708, -0.087, 22.916], [2.842, 6.524, 19.892], [7.708, 1.353, 14.629], [7.329, 10.177, 21.463], [5.2, 5.19, 16.137], [9.995, 1.587, 10.914], [3.378, 6.911, 22.825], [2.189, -0.219, 21.396], [5.628, 4.303, 17.932], [1.795, 6.388, 21.618], [6.3, 8.332, 21.196], [0.89, 1.418, 20.8], [0.566, 4.755, 20.984], [1.337, 8.357, 21.732], [7.076, 5.931, 15.711], [4.581, 9.616, 13.538], [7.914, 8.022, 14.02], [7.108, 7.37, 17.054], [1.819, 9.862, 19.304], [1.008, 5.801, 14.573], [10.295, 1.417, 19.1], [8.981, -0.043, 15.232], [9.553, -0.102, 18.033], [7.18, 3.13, 17.899], [0.864, 7.244, 12.161], [7.954, 6.912, 18.756], [4.3, 6.845, 15.519], [5.331, 3.668, 14.959], [3.122, 5.945, 12.353], [1.23, 9.764, 13.73], [1.784, 7.864, 18.931]]}, "run_times": ["melt and quench of 2 cells with the learned potential PET-MAD, 64 runs (160 atoms): 2,382 to 5,599 s each on 4 vCPUs (AMD EPYC, Intel Xeon).", "r²SCAN relaxation, 128 runs (160 atoms): 110 to 929 s each on 16 vCPUs (AMD EPYC, Intel Xeon).", "HSE06 single point, 4 runs (160 atoms): 426 to 671 s each on 16 vCPUs (AMD EPYC)."]}